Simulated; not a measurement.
{"formula": "C30H22N2O2S4", "space_group": "P-1", "property": "orbital make-up of the electronic states", "method": {"name": "r²SCAN+rVV10, with Löwdin's projections of the states", "program": "our DFT code", "known_error": "In our tests on 61 crystals, our DFT code and VASP agreed within 0.05 eV on a centre and 1 point on a share nine times in ten, but another choice of orbitals often changes a share by 10 to 60% of itself, and typically moves a centre by 0.1 eV, or by 0.3 for an early metal's d and 0.7 for a metal's p."}, "notes": ["Our DFT code projects the states on free atoms' orbitals, made orthogonal by Löwdin's method, and our own script averages over energy, so counts and shares are approximate.", "A shell's centre is the mean energy of the middle 80% of its filled states, over all its element's atoms, and its marks are the means around their 10% and 90% points. Its count includes its share of the bonds, so a formally empty shell has one too.", "Energies are from the valence-band top, and states are counted down to −12 eV. A shell may have gaps between its marks, so its centre is a mean and needn't be a level. Weight in a distant band can pull a mark far out, and the centre too.", "The shares of the highest filled and the lowest empty state are means over any states that are degenerate with them. Those within 0.3 eV can differ, since a flatter band nearby can outweigh that state.", "The rest of the states lies in shells that aren't named, such as most elements' outer s, or in no orbital, as between the atoms."], "caution": "Some of these results are doubtful; see the notes after them.", "structure": {"cell": {"a": 7.54, "b": 8.086, "c": 10.093, "alpha": 87.49, "beta": 82.96, "gamma": 90.69}, "sites": [["C", "2i", 0.002, 0.467, 0.4382], ["C", "2i", 0.0205, 0.9279, 0.3725], ["C", "2i", 0.0417, 0.8558, 0.245], ["C", "2i", 0.0423, 0.6314, 0.7883], ["C", "2i", 0.095, 0.1284, 0.8385], ["C", "2i", 0.1394, 0.9864, 0.5861], ["C", "2i", 0.1611, 0.9151, 0.4545], ["C", "2i", 0.1541, 0.38, 0.3728], ["C", "2i", 0.2002, 0.7719, 0.202], ["C", "2i", 0.2475, 0.2295, 0.166], ["C", "2i", 0.2455, 0.0408, 0.7986], ["C", "2i", 0.2677, 0.9703, 0.6735], ["C", "2i", 0.3167, 0.8362, 0.4056], ["C", "2i", 0.3359, 0.764, 0.2814], ["C", "2i", 0.371, 0.3414, 0.0703], ["H", "2i", 0.0747, 0.1856, 0.9341], ["H", "2i", 0.212, 0.7169, 0.1052], ["H", "2i", 0.1678, 0.1473, 0.1133], ["H", "2i", 0.295, 0.4168, 0.0055], ["H", "2i", 0.3215, 0.1543, 0.232], ["H", "2i", 0.3488, 0.0248, 0.8639], ["H", "2i", 0.3875, 0.9007, 0.6464], ["H", "2i", 0.4276, 0.8301, 0.4639], ["H", "2i", 0.4593, 0.7018, 0.2492], ["H", "2i", 0.4491, 0.4226, 0.1254], ["H", "2i", 0.4644, 0.2666, 0.0079], ["O", "2i", 0.0905, 0.6611, 0.895], ["N", "2i", 0.1205, 0.3246, 0.2521], ["S", "2i", 0.1724, 0.5241, 0.6605], ["S", "2i", 0.3448, 0.3527, 0.4346]], "relaxed_in": "r²SCAN+rVV10", "starting_structure": "a measured one from the Crystallography Open Database"}, "values": {"filled_shells": {"C 2p": {"electrons_per_atom": 2.7, "centre_eV": -5.59, "lower_mark_eV": -9.8, "upper_mark_eV": -2.1}, "H 1s": {"electrons_per_atom": 0.7, "centre_eV": -6.03, "lower_mark_eV": -9.7, "upper_mark_eV": -3.8}, "O 2p": {"electrons_per_atom": 4.6, "centre_eV": -4.66, "lower_mark_eV": -7.8, "upper_mark_eV": -2.1}, "N 2p": {"electrons_per_atom": 2.8, "centre_eV": -6.31, "lower_mark_eV": -11.3, "upper_mark_eV": -1.8}, "S 3p": {"electrons_per_atom": 4.0, "centre_eV": -3.28, "lower_mark_eV": -7.2, "upper_mark_eV": -1.0}}, "shares_within_0.3_eV_of_the_valence_band_top_percent": {"C 2p": 95, "S 3p": 2, "O 2p": 1, "the rest": 1}, "shares_within_0.3_eV_of_the_conduction_band_bottom_percent": {"C 2p": 50, "S 3p": 34, "O 2p": 9, "N 2p": 4, "the rest": 3}, "shares_of_the_highest_filled_state_percent": {"C 2p": 98, "S 3p": 1, "the rest": 1}, "shares_of_the_lowest_empty_state_percent": {"C 2p": 48, "S 3p": 35, "O 2p": 11, "N 2p": 4, "the rest": 3}}, "ground_state": {"method": "r²SCAN+rVV10", "program": "our DFT code", "energy_above_hull_meV_per_atom": 168, "magnetic_order": "none"}, "notes_on_the_results": {"notes": ["What a shell has below the lowest energy that is counted, as in the 2s bands of N, O and F, is left out, so its count can be short. That limit may run through a band here, so the marks and centres of N 2p may depend on it.", "The remaining notes are on the crystal's structure and ground state.", "Its volume ends 6% smaller than in the measured structure from which it began. The calculation leaves out thermal and zero-point expansion.", "In our tests on crystals of molecules, so narrow a gap in r²SCAN+rVV10 was typically 25 to 40% narrower than HSE06's, which may itself be too narrow."]}, "run_times": {"this_property": ["Our DFT code, r²SCAN+rVV10 single point with density of states (60 atoms, 48 k-points, 336-point k-mesh for the density of states): 3.2 min on 16 vCPUs (Intel Xeon)."]}}